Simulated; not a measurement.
{"formula": "ZnRuSbO6", "space_group": "P4_2nm", "property": "piezoelectric response", "method": {"name": "r²SCAN, from the Berry phases and stresses of strained cells, the Born charges and the vibrations at Γ, at 0 K, with those charges from Berry phases, and with the electronic permittivity in HSE06, in its magnetic order", "program": "dft", "known_error": "In our tests of r²SCAN on three crystals like wurtzite, d₃₃ was 2 to 20% from the measured one, and a soft crystal's coefficients, or those whose electrons' and atoms' parts largely cancel, can be much further off; none of those tests was on a magnet."}, "notes": ["Perturbation theory here doesn't take r²SCAN with spin, so the electronic permittivity, on which k² and g rest in part, is HSE06's. In our tests HSE06's electronic permittivity was 5% below the measured one in MnO, and 7 to 25% below PBEsol+U's in four oxides.", "The coefficients are the independent ones of one domain, in Voigt's notation, with x along a and y in the plane of a and b. e is for a held strain, and d for a free crystal. Both change sign in the inverted crystal.", "The values leave out spin–orbit coupling.", "The remaining notes are on the crystal's structure and ground state.", "The magnetic orders were compared without spin–orbit coupling, which is strong on Ru, and can change which is lowest.", "r²SCAN can choose the wrong magnetic order, or give one to a crystal that really has none."], "caution": "Some of these results are doubtful; see the notes after them.", "values": {"largest_longitudinal_e_C_per_m2": 0.31, "largest_longitudinal_d_pC_per_N": 0.9, "largest_shear_d_pC_per_N": 0.9, "size_of_hydrostatic_d_pC_per_N": 0.4, "largest_longitudinal_g_mV_m_per_N": 5.3, "largest_thickness_coupling_k2_percent": 0.1, "largest_shear_thickness_coupling_k2_percent": 0.0, "largest_clamped_film_e31f_C_per_m2": 0.08, "largest_harvesting_figure_GPa": 0.04, "e_C_per_m2": {"e15": -0.04, "e31": -0.03, "e33": -0.31}, "d_pC_per_N": {"d15": -0.4, "d31": 0.3, "d33": -0.9}, "elastic_constants_GPa": {"C11": 234, "C12": 182, "C13": 147, "C33": 413, "C44": 89.7, "C66": 177}}, "structure": {"cell": {"a": 4.646, "c": 9.203}, "sites": [["Zn", "2a", 0, 0, 0], ["Ru", "2a", 0, 0, 0.3325], ["Sb", "2a", 0, 0, 0.6696], ["O", "4c", 0.1876, 0.1876, 0.4984], ["O", "4c", 0.1974, 0.1974, 0.176], ["O", "4c", 0.202, 0.202, 0.829]], "relaxed_in": "r²SCAN", "starting_structure": "a calculated one from the Alexandria database"}, "ground_state": {"method": "r²SCAN", "program": "dft", "energy_above_hull_meV_per_atom": 37, "magnetic_order": "antiferromagnetic"}, "notes_on_the_results": {"notes": ["The longitudinal e is largest in size along c, at −0.31 C/m². Of that, +0.08 comes from the electrons with the atoms held, and −0.39 from the atoms' shifts, to which the vibration at 315 cm⁻¹ (50% Sb, 40% Ru and 10% O, by kinetic energy) gives −0.25.", "A plate's most nearly longitudinal thickness vibration has a coupling k² of up to 0.1%, with the plate's normal along c. Along it, the static permittivity with the cell held is 19.7, and the stiffness against stretching is 413 GPa. A shear thickness vibration's k² is under 0.1% in any cut.", "In a film that its substrate holds in the plane, the transverse coefficient e₃₁,f, which is the charge on its faces for a stretch in the plane, is up to 0.08 C/m² in size, with the film's normal along (x, y, z) = (0.14, 0.14, 0.98). With that normal, e₃₁,f is +0.08 C/m² for a stretch along (x, y, z) = (0.71, −0.71, 0.00), against +0.07 for one across that. Of the +0.08, −0.09 comes from the electrons with the atoms held, and +0.17 from the atoms' shifts, to which the vibration at 315 cm⁻¹ (50% Sb, 40% Ru and 10% O, by kinetic energy) gives +0.28. The harvesting figure e₃₁,f²/ε is under 0.1 GPa.", "In size, the largest longitudinal d is 0.9 pC/N, along c. The largest voltage coefficient g of a plate with electrodes on its faces, which is d over the free crystal's permittivity, both along its normal, is 5.3 mV m/N, along c. The largest shear coefficient of any cut is 0.9 pC/N in size, with the field along any direction 40° from c, and the shear in a plane that contains the field. The hydrostatic coefficient, which is the polarisation that an equal pressure on all sides gives, is 0.4 pC/N in size. For a field along the polar axis, in whichever sense gives the larger result, the least of the three principal strain coefficients is −0.3 pC/N. That is no further from zero than its error of 0.8 pC/N, so its sign isn't settled.", "For comparison, the crystal was relaxed again and calculated wholly in PBEsol, with a U of 3.5 eV on Ru. Its volume there is 0.1% larger. Its gap on the k-mesh is then 0.63 eV. That gives a largest longitudinal e of 0.18 C/m² and d of 0.6 pC/N. That relaxation, and any run in PBEsol with phonons or Berry phases, count in this record's times, but not in its values.", "The remaining notes are on the crystal's structure and ground state.", "Without a U, the gap in r²SCAN of a compound with moments on an open d shell can be several times too narrow."]}, "run_times": {"this_property": ["r²SCAN finite-difference Γ-point phonons with their ground state (36 atoms, 100 k-points, spin-polarised): 19 min on 16 vCPUs (AMD EPYC).", "r²SCAN single point with Berry-phase polarisation, 27 runs (36 atoms, spin-polarised): from 30 s to 6.0 min (both of those: 6×6×6 k-mesh) on 16 vCPUs, summing to 86 min.", "HSE06 single point (36 atoms, 32 k-points, spin-polarised): 3.5 min on 16 vCPUs (Intel Xeon).", "HSE06 DFPT permittivity and Born charges with their ground state (36 atoms, 32 k-points, spin-polarised): 55 min on 32 vCPUs (Intel Xeon).", "PBEsol+U single point (36 atoms, 32 k-points, spin-polarised): 36 s on 4 vCPUs (Intel Xeon).", "PBEsol+U single point, 2 runs (36 atoms, spin-polarised): 11 s (128 k-points) and 18 s (100 k-points) on 16 vCPUs (AMD EPYC).", "PBEsol+U relaxation (36 atoms, 75 k-points, spin-polarised, 5 steps): 25 s on 16 vCPUs (AMD EPYC).", "PBEsol+U single point with band energies, 3 runs (36 atoms, 100 k-points, spin-polarised): from 21 s (bands at 11 k-points) to 35 s (bands at 35 k-points) on 16 vCPUs (AMD EPYC), summing to 85 s.", "PBEsol+U DFPT Γ-point phonons, permittivity and Born charges with their ground state (36 atoms, 100 k-points, further k-points of its own for the field's response, spin-polarised): 11 min on 16 vCPUs (Intel Xeon).", "PBEsol+U single point with Berry-phase polarisation, 5 runs (36 atoms, 7×7×7 k-mesh, spin-polarised): 62 s to 2.3 min each on 16 vCPUs (Intel Xeon), summing to 8.5 min.", "Together these used 65 vCPU-hours."]}}